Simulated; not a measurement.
{"formula": "LiTlZnTe2", "space_group": "C2/m", "property": "spin–orbit splittings at the band edges", "method": {"name": "r²SCAN with spin–orbit coupling", "program": "dft", "known_error": "In our tests on 11 semiconductors with no atom heavier than tellurium, r²SCAN's split-off energies were typically 5% under the measured ones (in Carrier and Wei, arXiv:cond-mat/0403409), while its gaps are usually too narrow, and its spin splittings have had only one test against measurement (Sakano et al., arXiv:1205.3005)."}, "notes": ["The bands, and so the gap, were made self-consistent with spin–orbit coupling, with no atom moved.", "The crystal has an inversion, which with time reversal keeps every level twofold, so no band's spins are split.", "Coordinates of k are in the reciprocal axes of the conventional cell.", "The remaining notes are on the crystal's structure and ground state.", "The gap in r²SCAN+rVV10 is typically 20 to 30% too narrow, by our tests.", "With spin–orbit coupling a gap in r²SCAN+rVV10 is usually too narrow, so it needn't be nearer the real one than the gap without."], "caution": "Some of these results are doubtful; see the notes after them.", "values": {"r²SCAN_gap_without_the_coupling_eV": 1.59, "r²SCAN_gap_with_the_coupling_eV": 1.29, "valence_top_at": "zone-boundary point k = (0, 0, 0.5)", "conduction_bottom_at": "near k = (0.82, 0.34, −0.41)", "valence_spin_splitting_meV": 0, "valence_spin_splitting_coefficient_α_eV_Å": 0, "conduction_spin_splitting_meV": 0, "conduction_spin_splitting_coefficient_α_eV_Å": 0}, "structure": {"cell": {"a": 14.13, "b": 4.438, "c": 11.156, "beta": 126.27}, "sites": [["Li", "4i", 0.1384, 0, 0.4222], ["Tl", "4i", 0.3326, 0, 0.8671], ["Zn", "4i", 0.4556, 0, 0.3111], ["Te", "4i", 0.0794, 0, 0.845], ["Te", "4i", 0.3301, 0, 0.4176]], "relaxed_in": "r²SCAN+rVV10", "starting_structure": "a calculated one from the Alexandria database"}, "ground_state": {"method": "r²SCAN+rVV10", "program": "dft", "energy_above_hull_meV_per_atom": 42, "magnetic_order": "none"}, "notes_on_the_results": {"notes": ["Without the coupling, the valence edge at Γ has three levels within 822 meV. With it, the second pair of levels there lies 467 meV lower than the first, and the third 1.13 eV lower. The closest fit to one threefold level has a split-off energy of 675 meV. That doesn't count as a value, since levels so far apart may be unrelated, and fit by chance.", "Without the coupling, the conduction edge isn't a threefold level that lies clear of the other bands, so it gets no split-off energy."]}, "run_times": {"this_property": ["r²SCAN single point, 2 runs (10 atoms): 11 s (30 k-points) and 16 s (160 k-points) on 4 vCPUs (Intel Xeon).", "r²SCAN single point with band energies (10 atoms, 30 k-points, bands at 84 k-points): 11 s on 16 vCPUs (Intel Xeon).", "r²SCAN single point with band energies, 3 runs (10 atoms, 30 k-points): from 17 s (bands at 15 k-points) to 53 s (bands at 48 k-points) on 4 vCPUs (Intel Xeon), summing to 1.7 min.", "r²SCAN+SOC single point with band energies (10 atoms, 30 k-points, with a search for the band edges over many further k-points): 18 s on 16 vCPUs (AMD EPYC).", "Together these used 16 vCPU-minutes."]}}